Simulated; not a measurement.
{"formula": "Ca3MgAg8", "space_group": "R3m", "property": "orbital make-up of the electronic states", "method": {"name": "r²SCAN, with Löwdin's projections of the states", "program": "our DFT code", "known_error": "In our tests on 61 crystals, our DFT code and VASP agreed within 0.05 eV on a centre and 1 point on a share nine times in ten, but another choice of orbitals often changes a share by 10 to 60% of itself, and typically moves a centre by 0.1 eV, or by 0.3 for an early metal's d and 0.7 for a metal's p."}, "notes": ["Our DFT code projects the states on free atoms' orbitals, made orthogonal by Löwdin's method, and our own script averages over energy, so counts and shares are approximate.", "A shell's centre is the mean energy of the middle 80% of its filled states, over all its element's atoms, and its marks are the means around their 10% and 90% points. Its count includes its share of the bonds, so a formally empty shell has one too.", "Energies are from the Fermi level, and states are counted down to −12 eV. A shell may have gaps between its marks, so its centre is a mean and needn't be a level. Weight in a distant band can pull a mark far out, and the centre too.", "Densities of states are of both spins, and are converged to about 5%, except beside narrow peaks and in dips. Those at the Fermi level are averaged over about 0.1 eV, so beside a steep edge they take in its tail.", "The empty d shell of Ca is projected on for the shares, and not for the counts.", "The d shell of Ca is wide enough to take in part of the neighbours' states, so its weight at the Fermi level can be too high."], "caution": "Some of these results are doubtful; see the notes after them.", "structure": {"cell": {"a": 5.639, "c": 27.809}, "sites": [["Ca", "3a", 0, 0, 0], ["Ca", "3a", 0, 0, 0.1283], ["Ca", "3a", 0, 0, 0.5121], ["Mg", "3a", 0, 0, 0.6331], ["Ag", "3a", 0, 0, 0.3172], ["Ag", "3a", 0, 0, 0.8177], ["Ag", "9b", 0.167, 0.833, 0.4001], ["Ag", "9b", 0.1674, 0.8326, 0.9016]], "relaxed_in": "r²SCAN", "starting_structure": "a calculated one from the Alexandria database"}, "values": {"filled_shells": {"Ag 4d": {"electrons_per_atom": 9.9, "centre_eV": -5.01, "lower_mark_eV": -6.0, "upper_mark_eV": -3.9}}, "states_at_the_fermi_level_per_eV_per_atom": 0.43, "mean_states_per_eV_per_atom_in_ranges_from_the_fermi_level": {"−1.5 to 0 eV": 0.33, "−0.3 to 0 eV": 0.39, "0 to 0.3 eV": 0.51, "0 to 1.5 eV": 0.48}, "shares_at_the_fermi_level_percent": {"Ca 3d": 31, "Ag 4d": 7, "the rest": 62}, "states_at_the_fermi_level_per_eV_per_atom_of_its_element": {"Ca 3d": 0.54, "Ag 4d": 0.048}}, "ground_state": {"method": "r²SCAN", "program": "our DFT code", "energy_above_hull_meV_per_atom": 34, "magnetic_order": "none"}, "notes_on_the_results": {"notes": ["Within 1.5 eV of the Fermi level the density of states, per eV and atom and averaged over about 0.1 eV, is highest (0.53) at +0.15 eV. Within 1.5 eV of the Fermi level it is lowest (0.25) at −1.40 eV.", "The rest of the states lies in shells that aren't named, such as most elements' outer s, or in no orbital, as between the atoms. At the Fermi level it is so large that the named shells are a poor description. Most metals' empty p shells aren't projected on, so their neighbours' counts and shares take in part of that weight."]}, "run_times": {"this_property": ["Our DFT code, r²SCAN single point with density of states, 2 runs (12 atoms, 8×8×8 k-mesh, 14×14×14 k-mesh for the density of states): 87 to 92 s each on 16 vCPUs (AMD EPYC).", "Of these, the runs added for the analysis of the shells (methods run: r²SCAN) used 25 vCPU-minutes.", "Of these, the runs added for the analysis of the Fermi level (methods run: r²SCAN) used 23 vCPU-minutes.", "A calculation may also rest on runs that weren't added for it."]}}